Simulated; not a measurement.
{"formula": "SrCaMgSi2O7", "space_group": "P2_1", "property": "band gap", "method": {"name": "HSE06, without phonons or spin–orbit coupling, but for the values that name the coupling", "program": "dft"}, "notes": ["Coordinates of k are in the reciprocal axes of the conventional cell."], "values": {"band_gap_eV": 6.31, "gap_type": "indirect", "valence_top_at": "zone-boundary point k = (0.5, 0, 0)", "conduction_bottom_at": "Γ", "least_direct_gap_eV": 6.67, "least_direct_gap_at": "Γ", "band_gap_with_spin_orbit_eV": 6.31}, "structure": {"cell": {"a": 5.075, "b": 7.948, "c": 7.895, "beta": 91.08}, "sites": [["Sr", "2a", 0.0132, 0, 0.0874], ["Ca", "2a", -0.005, 0.6573, 0.4153], ["Mg", "2a", 0.4963, 0.8335, 0.7464], ["Si", "2a", 0.4296, 0.4766, 0.6015], ["Si", "2a", 0.4448, 0.1958, 0.8803], ["O", "2a", 0.2395, 0.696, 0.1216], ["O", "2a", 0.255, 0.9834, 0.3997], ["O", "2a", 0.2777, 0.4168, 0.429], ["O", "2a", 0.2941, 0.0247, 0.8207], ["O", "2a", 0.2835, 0.6486, 0.6606], ["O", "2a", 0.3112, 0.2546, 0.056], ["O", "2a", 0.3258, 0.3344, 0.7402]], "relaxed_in": "r²SCAN", "starting_structure": "a calculated one from the Materials Project"}, "ground_state": {"method": "r²SCAN", "program": "dft", "energy_above_hull_meV_per_atom": 11, "band_gap_eV": 5.25, "magnetic_order": "none"}, "notes_on_the_results": {"notes": ["Spin–orbit coupling doesn't change the gap in r²SCAN on this structure, and so is taken not to change HSE06's."], "on_the_method": {"known_error": "In our tests on 19 crystals other than halides to which it gave over 6 eV, HSE06 missed the measured gap, mostly an edge of absorption, by 0.65 eV on average, and was usually too narrow."}}, "run_times": {"this_property": ["HSE06 single point with band energies (24 atoms, 16 k-points, bands at 4 k-points): 34 s on 16 vCPUs (AMD EPYC).", "r²SCAN+SOC single point with band energies (24 atoms, 36 k-points, with a search for the band edges over many further k-points): 1.7 min on 16 vCPUs (AMD EPYC).", "Together these used 37 vCPU-minutes.", "Of these, the runs added for a study of the band edges with spin–orbit coupling (methods run: r²SCAN+SOC) used 28 vCPU-minutes.", "A calculation may also rest on runs that weren't added for it."]}}